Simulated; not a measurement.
{"formula": "GeSe2", "space_group": "Fdd2", "property": "thermal expansion", "method": {"name": "the quasi-harmonic approximation to first order (Grüneisen's relation), by finite displacements in r²SCAN+rVV10", "program": "The DFT code for the forces and stresses, with our own scripts for the phonons and their sums", "known_error": "In our test of r²SCAN on 31 insulators without moments, mostly simple and all bonded in three dimensions, the mean coefficient near 300 K was typically 9% from the measured one, and nine in ten were within 20%, while the seven whose axes were compared, all uniaxial, were typically 1 × 10⁻⁶/K off along an axis and 4 at worst, which a crystal that expands more may exceed."}, "notes": ["The phonons are frozen waves at 3 special wavevectors, in supercells of up to 36 atoms, with the crystal pulled and pushed by up to 0.8%.", "The modes and the stiffness are kept as at 0 K, so above 300 K a real crystal's coefficient usually rises further than these do.", "The full quasi-harmonic approximation, which lets the crystal soften as it swells, tends to overshoot in insulators. Here the full approximation takes each frequency as a straight line in the strain. In our test on seven cubic crystals, a fifth to a third of its rise over the first-order value came from that simplification.", "The listed modes are at the volume of 0 K, and their Grüneisen parameters are for pressure from all sides. A single mode's is less sure than a group's, above all at a low frequency.", "Left out are defects, melting and other changes of phase, and any anharmonicity beyond the modes' shift with strain.", "A mean coefficient is over the directions, and at one temperature unless a range is named. The bulk moduli are Reuss's bound. Those at 0 and 300 K are the static lattice's at those temperatures' volumes, so they have only the softening that comes from swelling. The modes are grouped by frequency, and their Grüneisen parameters are weighted by heat capacity. Those, the thermal pressures and any compliances are at the volume of 0 K with zero-point motion, and the mean coefficient is the thermal pressure over three times the modulus there.", "Wavevectors q are in the reciprocal axes of the conventional cell. After ≡ comes the shortest equivalent one.", "The remaining notes are on the crystal's structure and ground state.", "The gap in r²SCAN+rVV10 is typically 20 to 30% too narrow, by our tests."], "caution": "Some of these results are doubtful; see the notes after them.", "structure": {"cell": {"a": 12.382, "b": 23.671, "c": 7.163}, "sites": [["Ge", "8a", 0, 0, 0], ["Ge", "16b", 0.1235, 0.1383, -0.0163], ["Se", "16b", 0.0484, 0.0746, 0.2051], ["Se", "16b", 0.0579, 0.1288, 0.6748], ["Se", "16b", 0.0866, 0.2306, 0.0891]], "relaxed_in": "r²SCAN+rVV10", "starting_structure": "a calculated one from the Materials Project"}, "values": {"mean_linear_expansion_at_300_K_1e-6_per_K": 11.7, "expansion_by_axis_at_300_K_1e-6_per_K": {"a": 11.4, "b": 9.2, "c": 14.4}, "thermal_pressure_by_axis_at_300_K_MPa_per_K": {"a": 0.86, "b": 0.78, "c": 0.61}, "compliances_at_0_K_per_TPa": {"S11": 28.6, "S22": 18.2, "S33": 52.7, "S12": -2.94, "S13": -17.5, "S23": -3.93}, "mean_linear_expansion_by_temperature_1e-6_per_K": {"100 K": 9.3, "200 K": 11.1, "300 K": 11.7, "400 K": 11.9, "500 K": 12.0, "700 K": 12.1, "1000 K": 12.1, "1300 K": null}, "mean_linear_expansion_from_300_to_1000_K_1e-6_per_K": 12.0, "fully_quasi_harmonic_expansion_at_300_K_1e-6_per_K": 12.6, "mean_gruneisen_parameter_at_300_K": 0.52, "mean_frequency_by_third_of_the_modes_cm-1": {"lowest": 54, "middle": 143, "highest": 281}, "gruneisen_parameter_by_third_of_the_modes": {"lowest": 0.9, "middle": 0.3, "highest": 0.4}, "part_of_mean_expansion_by_third_of_the_modes_1e-6_per_K": {"lowest": 7.2, "middle": 2.0, "highest": 2.5}, "thermal_pressure_at_300_K_MPa_per_K": 0.69, "zero_point_swelling_percent_of_volume": 0.3, "volume_at_300_K_Å3_per_atom": 29.49, "density_at_300_K_g_per_cm3": 4.33, "static_bulk_modulus_GPa": 20, "bulk_modulus_at_0_K_GPa": 20, "bulk_modulus_at_300_K_GPa": 18, "heat_capacity_at_constant_pressure_at_300_K_J_per_K_mol_atoms": 23.5, "specific_heat_at_300_K_J_per_g_K": 0.306, "calculated_wavevectors": [{"at": "q = (0, 1, 0)", "percent_of_zone": 25.0, "modes_as_cm-1_and_gruneisen_parameter": [[12, 0.8], [12, 0.8], [26, 0.3], [26, 0.3], [30, 2.1], [30, 2.1], [48, 1.1], [48, 1.1], [51, 0.6], [51, 0.6], [65, 0.2], [65, 0.2], [66, 0.2], [66, 0.2], [76, 0.3], [76, 0.3], [77, 0.2], [77, 0.2], [81, 0.2], [81, 0.2], [92, 0.3], [92, 0.3], [107, 0.2], [107, 0.2], [117, 0.3], [117, 0.3], [122, 0.1], [122, 0.1], [152, 0.1], [152, 0.1], [198, 0.25], [198, 0.25], [207, 0.26], [207, 0.26], [212, 0.37], [212, 0.37], [252, 0.4], [252, 0.4], [257, 0.52], [257, 0.52], [267, 0.52], [267, 0.52], [275, 0.38], [275, 0.38], [277, 0.19], [277, 0.19], [287, 0.28], [287, 0.28], [294, 0.31], [294, 0.31], [306, 0.35], [306, 0.35], [325, 0.29], [325, 0.29]]}, {"at": "q = (1/2, 1/2, 1/2)", "percent_of_zone": 50.0, "modes_as_cm-1_and_gruneisen_parameter": [[18, 2.7], [22, 4.1], [28, 2.3], [31, 1.7], [35, 1.4], [39, 1.4], [45, 0.8], [56, 0.3], [57, 1.3], [59, 0.7], [64, 0.5], [66, 0.4], [69, 0.5], [71, 0.9], [73, 0.6], [79, 0.3], [81, 0.7], [84, 0.4], [86, 0.3], [89, 0.1], [92, 0.4], [99, 0.3], [103, 0.2], [110, 0.4], [115, 0.3], [120, 0.4], [121, 0.5], [134, 0.3], [143, 0.1], [155, -0.1], [196, 0.2], [197, 0.2], [201, 0.26], [202, 0.26], [207, 0.24], [211, 0.35], [250, 0.27], [253, 0.43], [257, 0.43], [259, 0.37], [262, 0.42], [267, 0.37], [269, 0.52], [275, 0.38], [277, 0.32], [277, 0.32], [283, 0.34], [290, 0.35], [292, 0.34], [297, 0.29], [301, 0.32], [306, 0.31], [309, 0.31], [326, 0.27]]}, {"at": "q = (0, 0, 1) ≡ (1, 1, 0)", "percent_of_zone": 25.0, "modes_as_cm-1_and_gruneisen_parameter": [[23, 0.1], [23, 0.1], [34, 1.4], [34, 1.4], [38, 1.2], [38, 1.2], [58, 0.4], [58, 0.4], [62, 0.4], [62, 0.4], [68, 0.9], [68, 0.9], [68, 0.8], [68, 0.8], [75, 0.2], [75, 0.2], [84, 0.4], [84, 0.4], [88, 0.5], [88, 0.5], [100, 0.2], [100, 0.2], [106, 0.3], [106, 0.3], [112, 0.1], [112, 0.1], [135, 0.3], [135, 0.3], [151, 0.2], [151, 0.2], [197, 0.24], [197, 0.24], [199, 0.31], [199, 0.31], [205, 0.29], [205, 0.29], [251, 0.3], [251, 0.3], [259, 0.41], [259, 0.41], [267, 0.52], [267, 0.52], [278, 0.37], [278, 0.37], [279, 0.35], [279, 0.35], [287, 0.34], [287, 0.34], [291, 0.31], [291, 0.31], [302, 0.29], [302, 0.29], [310, 0.32], [310, 0.32]]}]}, "measured": ["Measured on GeSe2 (layered, α-GeS2 type, P21/c): density 4.39 g/cm³.", "Measured on GeSe2 (amorphous): density 4.22 g/cm³.", "Measured on GeSe2 (phase not stated): heat capacity 17.007 cal/(mol K), or 23.719 J/(K·mol of atoms) (298 K).", "Measured on GeSe2 (phase not stated): heat capacity 71.2 J/(mol K) (298.15 K).", "Measured on GeSe2 (amorphous): linear thermal expansion coefficient 15.7 10⁻⁶/K.", "Measured on GeSe2 (amorphous): linear thermal expansion coefficient 16 10⁻⁶/K (300 to 500 K, glass, below Tg)."], "ground_state": {"method": "r²SCAN+rVV10", "program": "dft", "energy_above_hull_meV_per_atom": 11, "magnetic_order": "none"}, "notes_on_the_results": {"notes": ["As a check, a set that samples the zone more coarsely (2 special wavevectors, in supercells of up to 36 atoms) gives a mean coefficient of 11.7 × 10⁻⁶/K and a mean Grüneisen parameter of 0.52, both at 300 K. Along an axis the two sets' coefficients differ by up to 3.4 × 10⁻⁶/K. Both sets were chosen by the learned potential PET-MAD, which gives 8.9 × 10⁻⁶/K for the mean coefficient at 300 K, on a structure that the potential relaxed and DFT didn't.", "By 1300 K its length along an axis has changed by over 1.7%, beyond which this first-order theory isn't trusted. At face value, and if the crystal stays solid, its mean coefficient is 12.1 × 10⁻⁶/K at 1300 K, which isn't counted as a result.", "In the coarser set of wavevectors, the Grüneisen parameters of the groups of modes differ by up to 0.01, and their mean frequencies by up to 3%.", "Modes with a negative Grüneisen parameter cancel under 1% of what the rest adds to the mean coefficient. In the coarser set that share is 0%.", "In DFT the crystal has no imaginary mode at the wavevectors that were calculated for these numbers, near the volume that zero-point motion gives it. It is stable throughout the zone in the learned potential PET-MAD, on a structure that the potential relaxed and DFT didn't. But in the learned potential PET-OMat, which relaxes the structure in place of DFT, the crystal doesn't keep its structure. None of the distortions that DFT tried, which a separate search in learned potentials chose and which were frozen in with nothing relaxed, lowers its energy by as much as 0.3 meV per atom. If it has a very soft mode after all, so few wavevectors miss what that adds.", "In its harmonic spectrum, by frozen waves, a mode at Γ or on the zone's boundary is too soft, beside the calculation's noise, to be sure of its frequency or that it's real.", "The remaining notes are on the crystal's structure and ground state.", "The crystal lies 11 meV per atom above another structure of this formula, one from the Materials Project in space group I-42d."]}, "run_times": {"this_property": ["The learned potential PET-OMAD, relaxation, and quasi-harmonic phonons in supercells (18-atom unit cell): 3.3 min on 4 vCPUs (AMD EPYC).", "The learned potential PET-MAD, relaxation, and quasi-harmonic phonons in supercells (18-atom unit cell): 4.8 min on 4 vCPUs (AMD EPYC).", "The learned potential PET-OMat, relaxation (18 atoms): 13 s on 4 vCPUs (Intel Xeon).", "The learned potential PET-MAD, search for soft phonons and shears in small supercells, with nothing relaxed (18-atom unit cell, 5 irreducible q-points): 42 s on 4 vCPUs (Intel Xeon).", "The learned potential PET-OMat, search for soft phonons and shears in small supercells, with nothing relaxed (18-atom unit cell, 5 irreducible q-points): 31 s on 4 vCPUs (Intel Xeon).", "r²SCAN+rVV10 single point, 497 runs: from 17 s (18 atoms, 81 k-points) to 2.4 min (36 atoms, 30 k-points) on 16 vCPUs, summing to 7.6 h.", "r²SCAN+rVV10 single point, 42 runs: from 32 s to 77 s (both of those: 18 atoms, 48 k-points) on 4 vCPUs (Intel Xeon), summing to 36 min.", "Together these used 124 vCPU-hours."]}}